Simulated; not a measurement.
{"material": "amorphous SiO₂/largely crystalline HfO₂ with an oxide layer of 50% Rb and 50% Ta", "family": "dipole layers between amorphous silica and largely crystalline hafnia", "design": {"dopant": "Rb", "codopant": "Ta", "share": 50}, "added_cations_1e14_per_cm2": {"Rb": 3.63, "Ta": 3.63}, "method": "Learned potentials made this structure. NEP89 quenched the two films, and PET-MAD relaxed them, and then, with every mass set to 25 u, melted the middle of the stack at 5000 K, held it at 3200 K for 4.5 ps, cooled it to 1400 K in 9 ps and then to 100 K, and relaxed it. r²SCAN at 500 eV (PAW, Γ point, dipole correction) then relaxed it for up to 12 steps, towards 0.12 eV/Å. Atoms tagged 0 stayed where the potentials put them, and those tagged 2 moved as one body. The undoped stacks' and crystalline oxides' values were calculated beforehand in the DFT code, with the same PAW files. A threshold shift is the vacuum step of a blank, which is the same stack with a layer of HfO₂, less this stack's.", "check_against_measurements": "This method missed its check: for six elements, differences between mean shifts were 0.32 V off, where 0.25 was allowed and predicting no change gives 0.44. That supports a large change's direction, and not its size. The other quantities are unchecked. No measured shift was compared for Rb.", "limits": "There is no silicon channel, gate metal or fixed charge, and the layer was put at the interface by hand. The potentials have no explicit long-range electrostatics. PET-MAD's energies favour large dipoles more than r²SCAN's do, so it probably exaggerates differences between layers. The slab's free faces can set its gap. The melt's height is fixed by an assumed volume for each oxide, which the added thickness mostly repeats.", "note": "This is one small glass. Its step scatters from glass to glass by 0.6 to 1.2 V, depending on the layer, so only the mean of many is a prediction. A state's shares are as the DFT code divides it among the atoms, and another division would give other shares.", "zero_of_the_shifts": "The blank only adds HfO₂ to HfO₂, which should shift nothing, yet its vacuum step lies 0.26 ± 0.05 V from that of the stack with no layer, for an unknown cause. So the zero of these shifts is unsure by about that much, and those from the blank were mostly more negative than the measured ones.", "threshold_shift_of_all_cells_V": {"mean": -1.18, "standard_error": 0.084, "cells": 128, "mean_from_the_stack_with_no_layer": -0.916}, "r2SCAN": {"vacuum_step_hafnia_less_silica_eV": 0.026, "slab_gap_eV": 3.659, "highest_filled_state_shares": {"O": 0.96, "Si": 0.0, "Hf": 0.03, "Ta": 0.01, "Rb": 0.01}, "lowest_empty_state_shares": {"O": 0.68, "Si": 0.28, "Hf": 0.0, "Ta": 0.02, "Rb": 0.02}, "threshold_shift_V": -1.377, "largest_force_left_eV_per_angstrom": 0.112, "dopants": {"Rb": {"effective_coordination_number": 5.91, "oxygen_bond_angstrom": 2.933, "share_of_its_oxygens_on_Si": 0.36, "share_of_its_oxygens_on_Hf": 0.59}, "Ta": {"effective_coordination_number": 4.59, "oxygen_bond_angstrom": 1.913, "share_of_its_oxygens_on_Si": 0.05, "share_of_its_oxygens_on_Hf": 0.84}}, "Si_O_Si_bridges": 46, "oxygens_on_one_Si": 4, "O_O_bonds": 0}, "structure_from_the_learned_potentials": {"cell_angstrom": [10.5, 10.5, 29.0], "elements": "O O O O Si O O Si O Si O Si O O O O O Si Si O O Si Si Si O Si O O O Si O O O Si Si O O O Si O Si O O Si O Si O O Si O O O O O Si O O O O O O Si O Si Si O O O Si O O Si O O Hf O O O O O Hf O Hf Hf O O O Hf Hf O Hf Hf O O Hf Hf O O O O O O O O O Hf O O Hf Hf O O O O O O O Hf O O O Hf Hf Hf O Hf Hf O O O Hf O O O Hf O O O Hf O Hf O Hf O O O Ta Ta O O Ta O O Ta Rb O O O O Rb O Rb O Rb", "tags": "11101010110011101010101001111111010100000111000000000001100111001111000111221212221211212222211111112212122121221211212111211122221221122111212211111111111111111111", "positions_angstrom": [[4.638, 4.027, 10.658], [8.115, 8.224, 9.669], [10.238, 1.246, 11.58], [5.884, 2.443, 5.347], [0.526, 10.341, 11.262], [0.564, 1.267, 5.262], [6.497, 0.916, 12.34], [8.22, 1.629, 8.147], [8.911, 5.846, 9.043], [4.028, 5.448, 10.154], [4.979, 0.571, 7.113], [3.121, 4.092, 7.53], [9.847, 9.224, 11.563], [1.049, 10.095, 9.698], [6.237, 0.906, 15.251], [8.508, 2.124, 5.108], [0.276, 7.762, 9.603], [9.2, 8.319, 5.724], [1.428, 8.659, 8.869], [8.0, 7.351, 5.118], [5.505, 0.648, 9.85], [5.835, 0.018, 8.366], [9.482, 7.994, 10.591], [1.862, 1.843, 8.624], [3.276, 1.653, 5.478], [4.401, 7.862, 8.842], [8.434, 1.833, 9.71], [3.183, 5.045, 8.84], [3.127, 6.038, 11.347], [3.102, 9.634, 13.031], [9.308, 3.837, 10.917], [1.462, 5.75, 13.364], [7.012, 6.582, 7.395], [9.639, 5.368, 10.453], [3.934, 6.487, 6.017], [2.969, 8.417, 9.37], [9.583, 1.3, 7.344], [5.411, 6.386, 5.323], [4.66, 1.943, 6.297], [0.157, 7.94, 5.075], [6.974, 6.236, 5.794], [2.268, 3.624, 11.79], [3.045, 2.01, 9.712], [9.779, 2.339, 10.458], [1.915, 0.639, 7.533], [9.534, 1.0, 5.74], [1.792, 3.168, 7.662], [2.84, 7.321, 5.158], [8.152, 7.243, 8.356], [7.395, 0.229, 7.959], [2.162, 9.77, 5.272], [4.149, 7.168, 7.459], [7.429, 4.682, 5.476], [3.195, 5.057, 6.242], [1.643, 8.293, 5.655], [3.48, 0.036, 14.298], [5.023, 6.704, 9.834], [9.048, 9.944, 5.473], [7.467, 2.858, 7.389], [9.155, 6.625, 11.439], [4.226, 1.822, 11.953], [5.186, 0.592, 11.451], [4.41, 3.12, 7.386], [1.981, 0.748, 5.887], [3.488, 2.893, 11.023], [0.502, 2.232, 9.436], [5.548, 8.952, 8.606], [2.102, 8.614, 18.334], [7.337, 3.072, 5.781], [9.196, 7.953, 7.327], [1.437, 8.235, 7.252], [1.82, 5.226, 11.905], [7.516, 8.348, 20.209], [1.864, 6.155, 18.813], [2.22, 0.402, 23.497], [0.468, 6.8, 23.921], [5.774, 8.04, 18.258], [2.224, 9.649, 21.913], [2.144, 0.726, 18.19], [5.721, 9.656, 21.909], [9.219, 0.403, 23.495], [5.721, 7.129, 22.11], [9.291, 10.019, 19.71], [5.72, 0.406, 23.494], [7.337, 6.723, 16.544], [2.618, 4.811, 15.617], [5.72, 1.879, 22.104], [3.863, 1.792, 18.514], [7.471, 8.243, 22.393], [7.471, 4.36, 23.866], [5.72, 5.655, 23.498], [0.472, 2.988, 22.395], [3.972, 4.36, 23.87], [3.951, 3.13, 20.273], [7.77, 7.249, 18.48], [4.606, 10.348, 15.937], [7.274, 5.53, 19.322], [4.13, 5.671, 19.867], [7.458, 3.239, 20.265], [5.924, 8.905, 15.296], [0.47, 4.358, 23.866], [9.221, 7.124, 22.1], [0.498, 3.692, 20.326], [7.474, 6.803, 23.92], [7.418, 0.301, 19.644], [7.471, 2.992, 22.392], [2.22, 7.121, 22.107], [9.353, 8.547, 18.058], [3.969, 8.241, 22.397], [9.13, 4.354, 19.726], [7.471, 9.61, 23.868], [0.469, 9.608, 23.864], [4.65, 5.808, 17.267], [2.22, 1.871, 22.105], [5.142, 0.172, 17.899], [3.968, 8.41, 20.221], [3.968, 6.801, 23.925], [5.697, 4.366, 19.764], [9.222, 1.874, 22.105], [0.955, 7.15, 16.34], [9.73, 0.566, 17.95], [2.336, 4.46, 19.819], [3.97, 2.992, 22.395], [4.239, 3.918, 16.183], [0.579, 2.032, 16.082], [2.083, 9.995, 19.871], [2.22, 5.652, 23.498], [5.72, 4.407, 21.911], [3.97, 1.551, 23.921], [3.972, 9.61, 23.87], [2.556, 6.688, 14.931], [7.469, 1.553, 23.919], [9.218, 9.652, 21.91], [9.678, 6.143, 18.792], [5.73, 9.743, 19.697], [9.221, 4.401, 21.909], [0.47, 1.55, 23.924], [2.27, 3.245, 18.244], [3.73, 7.246, 18.571], [5.239, 3.373, 18.063], [9.22, 5.654, 23.492], [0.445, 0.621, 20.179], [0.471, 8.238, 22.392], [2.223, 4.4, 21.914], [8.119, 2.657, 14.179], [1.76, 10.22, 12.269], [6.455, 2.124, 13.916], [5.541, 7.234, 16.105], [4.377, 9.742, 11.912], [3.92, 1.907, 16.395], [0.53, 7.483, 18.162], [4.675, 6.361, 14.682], [3.754, 8.156, 16.476], [0.541, 1.926, 17.837], [9.558, 0.015, 15.022], [2.834, 8.137, 13.506], [0.418, 8.488, 20.172], [0.74, 5.384, 10.688], [3.973, 0.446, 20.069], [7.463, 1.921, 17.452], [9.68, 3.34, 18.131], [10.066, 4.529, 15.363], [5.373, 3.546, 14.555], [6.034, 7.473, 12.512]]}, "structure_after_r2SCAN": {"cell_angstrom": [10.5, 10.5, 29.0], "elements": "O O O O Si O O Si O Si O Si O O O O O Si Si O O Si Si Si O Si O O O Si O O O Si Si O O O Si O Si O O Si O Si O O Si O O O O O Si O O O O O O Si O Si Si O O O Si O O Si O O Hf O O O O O Hf O Hf Hf O O O Hf Hf O Hf Hf O O Hf Hf O O O O O O O O O Hf O O Hf Hf O O O O O O O Hf O O O Hf Hf Hf O Hf Hf O O O Hf O O O Hf O O O Hf O Hf O Hf O O O Ta Ta O O Ta O O Ta Rb O O O O Rb O Rb O Rb", "tags": "11101010110011101010101001111111010100000111000000000001100111001111000111221212221211212222211111112212122121221211212111211122221221122111212211111111111111111111", "positions_angstrom": [[4.695, 3.947, 10.605], [8.135, 8.195, 9.684], [10.304, 1.204, 11.563], [5.884, 2.443, 5.347], [0.562, 10.286, 11.271], [0.564, 1.267, 5.262], [6.531, 0.587, 12.173], [8.22, 1.629, 8.147], [8.908, 5.829, 9.019], [4.091, 5.384, 10.14], [4.979, 0.571, 7.113], [3.121, 4.092, 7.53], [9.872, 9.177, 11.556], [1.072, 10.062, 9.697], [6.595, 0.412, 15.015], [8.508, 2.124, 5.108], [0.297, 7.728, 9.576], [9.2, 8.319, 5.724], [1.453, 8.634, 8.872], [8.0, 7.351, 5.118], [5.476, 0.699, 9.778], [5.835, 0.018, 8.366], [9.525, 7.953, 10.579], [1.862, 1.843, 8.624], [3.276, 1.653, 5.478], [4.421, 7.833, 8.857], [8.457, 1.813, 9.708], [3.222, 5.029, 8.83], [3.149, 5.946, 11.299], [3.176, 9.37, 12.855], [9.328, 3.806, 10.914], [1.438, 5.574, 13.242], [7.012, 6.582, 7.395], [9.667, 5.323, 10.406], [3.934, 6.487, 6.017], [2.979, 8.364, 9.372], [9.583, 1.3, 7.344], [5.411, 6.386, 5.323], [4.66, 1.943, 6.297], [0.157, 7.94, 5.075], [6.974, 6.236, 5.794], [2.3, 3.521, 11.688], [3.076, 1.952, 9.668], [9.804, 2.302, 10.47], [1.915, 0.639, 7.533], [9.534, 1.0, 5.74], [1.792, 3.168, 7.662], [2.84, 7.321, 5.158], [8.152, 7.243, 8.356], [7.395, 0.229, 7.959], [2.162, 9.77, 5.272], [4.149, 7.168, 7.459], [7.429, 4.682, 5.476], [3.195, 5.057, 6.242], [1.643, 8.293, 5.655], [3.794, -0.346, 14.096], [5.066, 6.659, 9.813], [9.048, 9.944, 5.473], [7.467, 2.858, 7.389], [9.228, 6.575, 11.411], [4.268, 1.711, 11.91], [5.159, 0.456, 11.356], [4.41, 3.12, 7.386], [1.981, 0.748, 5.887], [3.559, 2.806, 10.983], [0.505, 2.226, 9.422], [5.553, 8.945, 8.614], [2.485, 8.073, 18.059], [7.337, 3.072, 5.781], [9.196, 7.953, 7.327], [1.437, 8.235, 7.252], [1.834, 5.111, 11.786], [7.898, 7.669, 19.882], [2.231, 5.566, 18.527], [2.609, -0.33, 23.176], [0.856, 6.069, 23.6], [6.134, 7.403, 17.942], [2.612, 8.917, 21.592], [2.47, 0.344, 18.143], [6.11, 8.924, 21.588], [9.608, -0.328, 23.174], [6.109, 6.397, 21.789], [9.652, 9.368, 19.461], [6.109, -0.326, 23.172], [7.668, 6.127, 16.181], [2.908, 4.409, 15.215], [6.109, 1.147, 21.782], [4.321, 1.152, 18.266], [7.86, 7.511, 22.072], [7.86, 3.629, 23.545], [6.109, 4.924, 23.177], [0.861, 2.257, 22.074], [4.36, 3.628, 23.548], [4.313, 2.482, 19.962], [8.121, 6.616, 18.117], [4.994, 9.833, 15.671], [7.654, 4.882, 18.961], [4.526, 5.024, 19.489], [7.866, 2.589, 19.928], [6.302, 8.377, 15.053], [0.859, 3.627, 23.545], [9.61, 6.392, 21.779], [0.912, 2.931, 19.876], [7.862, 6.071, 23.599], [7.798, -0.346, 19.384], [7.86, 2.261, 22.071], [2.609, 6.39, 21.786], [9.698, 7.971, 17.753], [4.358, 7.509, 22.076], [9.494, 3.737, 19.411], [7.86, 8.879, 23.547], [0.858, 8.876, 23.542], [4.945, 5.234, 16.868], [2.609, 1.14, 21.784], [5.542, -0.463, 17.632], [4.366, 7.733, 19.92], [4.357, 6.07, 23.604], [6.105, 3.721, 19.466], [9.61, 1.143, 21.784], [1.292, 6.72, 16.095], [10.2, 0.054, 17.771], [2.75, 3.85, 19.495], [4.359, 2.26, 22.074], [4.311, 3.35, 16.071], [1.012, 1.449, 15.822], [2.476, 9.4, 19.622], [2.609, 4.92, 23.177], [6.109, 3.675, 21.59], [4.359, 0.82, 23.6], [4.361, 8.878, 23.549], [2.828, 6.322, 14.697], [7.858, 0.821, 23.597], [9.607, 8.92, 21.589], [10.031, 5.554, 18.511], [6.127, 9.062, 19.413], [9.61, 3.67, 21.588], [0.859, 0.818, 23.603], [2.834, 2.844, 17.756], [4.096, 6.652, 18.247], [5.645, 2.756, 17.785], [9.609, 4.923, 23.171], [0.794, -0.144, 20.072], [0.86, 7.506, 22.071], [2.612, 3.669, 21.593], [8.335, 2.341, 13.916], [1.784, 10.076, 12.283], [6.685, 1.751, 13.775], [5.871, 6.654, 15.724], [4.323, 9.577, 11.626], [4.247, 1.247, 16.19], [0.884, 6.905, 17.964], [4.982, 6.026, 14.218], [4.082, 7.59, 16.16], [0.903, 1.481, 17.574], [10.408, -1.091, 15.122], [2.874, 7.877, 13.301], [0.786, 7.772, 19.855], [0.777, 5.298, 10.548], [4.398, -0.22, 19.812], [7.872, 1.287, 17.166], [9.997, 2.849, 17.727], [10.36, 3.972, 15.023], [5.567, 3.07, 14.507], [6.357, 7.597, 12.33]]}, "run_times": ["melt and quench of 2 cells with the learned potential PET-MAD, 64 runs (164 atoms): 2,657 to 6,683 s each on 4 vCPUs (AMD EPYC, Intel Xeon).", "r²SCAN relaxation, 128 runs (164 atoms): 102 to 1,099 s each on 16 vCPUs (AMD EPYC, Intel Xeon).", "HSE06 single point, 4 runs (164 atoms): 450 to 1,037 s each on 16 vCPUs (AMD EPYC, Intel Xeon)."]}